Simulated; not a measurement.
{"formula": "Sc3RhZn3Ge2", "space_group": "P-62m", "property": "relaxed structure and formation energy", "method": {"name": "r²SCAN", "program": "dft", "known_error": "On alloys and other crystals with few anions or none in our tests, it missed measured formation enthalpies by 0.05 eV per atom and volumes by 1.5% on average. Its competing phases and elements may have used any of our builds. Put on one zero, their energies agreed within 0.13 meV per atom in nine of ten, but about one magnetic run in fifty ended in another state."}, "notes": ["A learned potential took the relaxation's first steps, and DFT finished it. No distortion of lower symmetry was looked for, except any that an order of spins or orbitals brings, so the crystal may be unstable against one.", "The hull is built from a list of measured and predicted phases of these elements, in the same method. Most of those were relaxed by a learned potential and then loosely by DFT, which in a few left the potential's cell as it was.", "In our tests the cohesive energies of 22 transition metals missed by 0.4 eV per atom on average, and a compound carries its elements' errors in proportion.", "The states at the Fermi level are averaged over about 0.1 eV.", "The formation energy is relative to hcp Sc (ferromagnetic in r²SCAN, unlike the real metal; the moments lower that metal by about 40 meV per Sc atom), fcc Rh, hcp Zn and diamond Ge.", "Our list of phases has no other structure of this formula, so none was compared."], "structure": {"cell": {"a": 6.639, "c": 4.027}, "sites": [["Sc", "3f", 0.4094, 0, 0], ["Rh", "1a", 0, 0, 0], ["Zn", "3g", 0.7586, 0, 0.5], ["Ge", "2d", "1/3", "2/3", 0.5]], "relaxed_in": "r²SCAN", "before_relaxation": {"source": "a guess, made by putting other elements into another crystal's structure, and relaxing or resizing it with learned potentials", "space_group": "P-62m", "cell": {"a": 6.603, "c": 4.045}, "sites": [["Sc", "3f", 0.409, 0, 0], ["Rh", "1a", 0, 0, 0], ["Zn", "3g", 0.7599, 0, 0.5], ["Ge", "2d", "1/3", "2/3", 0.5]]}}, "values": {"formation_energy_eV_per_atom": -0.745, "energy_above_hull_meV_per_atom": 1, "cohesive_energy_eV_per_atom": 4.05, "band_gap_eV": 0.0, "states_at_fermi_level_per_eV_per_atom": 0.47, "unenhanced_sommerfeld_coefficient_mJ_per_K2_per_mol_of_atoms": 1.11, "density_g_per_cm3": 6.26, "volume_Å3_per_atom": 17.08, "magnetic_order": "none", "dimensions_of_bonding": 3, "is_polar": false, "nearest_neighbours_Å": {"Rh–Zn": 2.57, "Zn–Ge": 2.57, "Sc–Rh": 2.72}, "neighbours": {"Sc": "1 Rh at 2.72 Å, 4 Ge at 2.84 Å, 6 Zn (2 at 3.07 and 4 at 3.11 Å) and 4 Sc at 3.48 Å", "Rh": "6 Zn at 2.57 Å and 3 Sc at 2.72 Å", "Zn": "2 Ge at 2.57 Å, 2 Rh at 2.57 Å, 2 Zn at 2.78 Å and 6 Sc (2 at 3.07 and 4 at 3.11 Å)", "Ge": "3 Zn at 2.57 Å and 6 Sc at 2.84 Å"}, "shortest_distances_of_other_pairs_Å": {"Ge–Ge": 3.83}, "lowest_mixture_of_other_formulas": [{"formula": "Sc3Zn4Ge2", "space_group": "P-62m", "share_of_atoms": 0.3, "formation_energy_eV_per_atom": -0.625, "structure_is_by_analogy": true}, {"formula": "ScRhZn4", "space_group": "F-43m", "share_of_atoms": 0.267, "formation_energy_eV_per_atom": -0.537, "structure_is_from": "Alexandria"}, {"formula": "Sc11Zn2Ge8", "space_group": "I4/mmm", "share_of_atoms": 0.233, "formation_energy_eV_per_atom": -0.875, "structure_is_by_analogy": true}, {"formula": "ScRhGe", "space_group": "P-62m", "share_of_atoms": 0.2, "formation_energy_eV_per_atom": -1.055, "structure_is_from": "the Materials Project"}], "energy_above_that_mixture_meV_per_atom": 1}, "notes_on_the_results": {"notes": ["The relaxed crystal is itself among the listed phases, one built by analogy with a form of Sc₃RhAl₃Ge₂.", "No lower state came from starting with parallel or opposed spins."]}, "run_times": {"relaxation_and_ground_state": ["The learned potential PET-MAD, first guess at the structure, which DFT may not use (9 atoms): 13 s on 4 vCPUs (AMD EPYC).", "r²SCAN single point, 11 runs: from 9 s (9 atoms, 243 k-points, light settings) to 40 s (18 atoms, 135 k-points, spin-polarised, light settings) on 4 vCPUs (AMD EPYC), summing to 3.1 min.", "r²SCAN single point, 3 runs (18 atoms, spin-polarised, light settings): from 17 s (162 k-points) to 22 s (180 k-points) on 16 vCPUs (AMD EPYC), summing to 61 s.", "r²SCAN relaxation (9 atoms, 324 k-points, 6 steps): 26 s on 4 vCPUs (AMD EPYC).", "r²SCAN single point with band energies (9 atoms, 360 k-points, bands at 134 k-points): 30 s on 4 vCPUs (AMD EPYC).", "Together these used 33 vCPU-minutes."]}}